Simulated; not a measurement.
{"formula": "KTlCoI4", "space_group": "P2_1/m", "property": "Bader charges", "method": {"name": "r²SCAN+U+rVV10 (U = 2.3 eV on Co), with Bader's analysis of the density", "program": "our DFT code", "known_error": "In our tests on over 100 crystals, our DFT code's and VASP's mean charges of an element differed by 0.01 e in the median, and by about 0.3 e at most, in perchlorates, where our DFT code's match a calculation with all the electrons."}, "notes": ["A Bader charge is not an oxidation state: in a salt it's usually smaller, and in an alloy it also counts how the atoms share the space.", "Our own script averages the atoms' charges, and gives any maximum of the density on a bond between two like atoms of a non-metal or metalloid to those atoms.", "The values leave out spin–orbit coupling.", "The remaining notes are on the crystal's structure and ground state.", "In our tests on five chlorides and bromides, the gap in r²SCAN with a U was up to 1.5 eV too narrow.", "With spin–orbit coupling a gap in r²SCAN+U+rVV10 is usually too narrow, so it needn't be nearer the real one than the gap without.", "r²SCAN+U+rVV10 can choose the wrong magnetic order, or give one to a crystal that really has none."], "caution": "The crystal's structure or ground state is in some doubt; see the notes after the results.", "values": {"mean_charges_e": {"K": 0.84, "Tl": 0.65, "Co": 0.87, "I": -0.59}, "mean_basin_volumes_Å3": {"K": 22.8, "Tl": 33.4, "Co": 15.2, "I": 50.7}}, "structure": {"cell": {"a": 7.788, "b": 7.909, "c": 9.347, "beta": 107.82}, "sites": [["K", "2e", 0.2319, 0.25, 0.0572], ["Tl", "2e", 0.2541, 0.25, 0.5654], ["Co", "2e", 0.7803, 0.25, 0.2008], ["I", "2e", 0.5896, 0.25, 0.386], ["I", "2e", 0.5981, 0.25, 0.9154], ["I", "4f", -0.0041, 0.4956, 0.7396]], "relaxed_in": "r²SCAN+U+rVV10 (U = 2.3 eV on Co)", "starting_structure": "a calculated one from the Alexandria database"}, "ground_state": {"method": "r²SCAN+U+rVV10", "program": "our DFT code", "energy_above_hull_meV_per_atom": 4, "magnetic_order": "antiferromagnetic"}, "notes_on_the_results": {"notes": ["The remaining notes are on the crystal's structure and ground state.", "The ground state's band edges weren't searched for again with spin–orbit coupling, so its gap with that may be too wide."]}, "run_times": {"this_property": ["Our DFT code, r²SCAN+U+rVV10 single point with Bader charges (28 atoms, 36 k-points, spin-polarised): 4.6 min on 16 vCPUs (Intel Xeon)."]}}